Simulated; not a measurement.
{"formula": "Al4CO4", "space_group": "Cmc2_1", "property": "point defect", "of": {"defect": "V on Al's site", "site": ["Al", "4a", 0, 0.3986, 0.0804]}, "method": {"name": "r²SCAN supercell at one k-point, searched from several starting structures in PBEsol, relaxed in VASP, given its energies by single points in our DFT code, corrected for its size, and set against HSE06's band edges", "program": "VASP 6.6.1 for the supercells' structures, with our DFT code for their energies, our DFT code for the band edges and the permittivity, and pydefect 0.10.1 for the correction", "known_error": "Twenty-nine levels of Ti to Cu, nearly all in tetrahedral semiconductors, were 0.2 eV from measured ones on average, but both in gaps of over 3.5 eV were 0.8 too high; formation energies were 0.5 eV off for Schottky and Frenkel pairs, nearly all in halides, and a like calculation of neutral oxygen vacancies was 0.8 eV off. All those tests but the oxygen vacancies' had VASP's energies for the supercells, and not our DFT code's. The cells weren't relaxed again in our DFT code, which would usually change the energies only slightly. A capture's relaxation and emission peak are more sensitive to that."}, "notes": ["Where V has a partly filled d or f shell, its levels are less sure, since r²SCAN misplaces such a shell.", "The remaining notes are on the crystal's structure and ground state.", "The gap in r²SCAN is typically 20 to 30% too narrow, by our tests."], "caution": "Some of these results are doubtful; see the notes after them.", "structure": {"cell": {"a": 5.738, "b": 8.539, "c": 9.095}, "sites": [["Al", "4a", 0, 0.0619, 0], ["Al", "4a", 0, 0.3986, 0.0804], ["Al", "8b", 0.2288, 0.3359, 0.7904], ["C", "4a", 0, 0.1952, 0.1747], ["O", "4a", 0, 0.1952, 0.8448], ["O", "4a", 0, 0.4418, 0.7008], ["O", "8b", 0.2449, 0.0652, 0.4661]], "relaxed_in": "r²SCAN", "starting_structure": "a measured one from the Crystallography Open Database"}, "values": {"host_band_gap_eV": 5.18, "stable_charges": [2, 1, 0, -1], "transition_levels": [{"charges": "+2/+1", "above_valence_band_eV": 0.98, "below_conduction_band_eV": 4.2}, {"charges": "+1/0", "above_valence_band_eV": 2.6, "below_conduction_band_eV": 2.58}, {"charges": "0/-1", "above_valence_band_eV": 5.09, "below_conduction_band_eV": 0.09}], "formation_energy_with_fermi_level_at_valence_band_top_eV": {"+2": -0.56, "+1": 0.43, "0": 3.03, "-1": 8.12}, "formation_energy_with_fermi_level_in_mid_gap_eV": 3.02, "growth_for_these_energies": {"favours_the_defect": "most", "chemical_potentials_from_elements_at_0_K_eV": {"V": -0.99, "Al": -0.2}, "in_equilibrium_with": ["solid Al₂O₃ from the Materials Project", "solid V₆C₅ from the Materials Project", "solid V₁₂Al₃C₈ from the Materials Project"]}, "unpaired_electrons": {"+2": 0, "+1": 1, "0": 2, "-1": 3}, "capture_of_a_carrier": {"charge_before": 0, "captures": "hole", "zero_phonon_line_eV": 2.6, "relaxation_energy_eV": 0.85, "mean_phonon_energy_meV": 92, "huang_rhys_factor": 9.2, "classical_barrier_to_nonradiative_capture_eV": 0.91, "emission_peak_if_radiative_eV": 1.75, "emission_width_at_300_K_eV": 0.68}}, "ground_state": {"method": "r²SCAN", "program": "our DFT code", "energy_above_hull_meV_per_atom": 0, "magnetic_order": "none"}, "notes_on_the_results": {"notes": ["Charges from +2 to −2 were calculated, in a supercell of 72 atoms whose images lie 10.3 Å apart. There, at one mean-value k-point, away from Γ, VASP relaxed 26 defect structures with PBEsol, and then, with r²SCAN, the best at each charge that the defect held. A relaxation stops, often at its first step in the second functional, once it is predicted to gain under 4 meV more in the first or 8 meV in the second, and that gain is counted. One that runs out of steps may have up to 50 meV left. The size correction (after Kumagai and Oba) uses a static permittivity of 5.7 to 6.3 by axis. Of three sites it is on the one that is lowest at a charge of +2, by 0.17 and 0.18 eV in PBEsol. Its other charges were started only there, and on another site its levels may differ.", "Aligned by the mean electrostatic potential, HSE06's valence-band top lies 0.62 eV below r²SCAN's, and its conduction-band bottom 0.22 eV above r²SCAN's, whose gap is 4.35 eV with the supercell's settings. Unless it is said below, a deep level stays put while those edges move, so its depth changes by that edge's shift.", "The formation energies and levels are from single points in our DFT code with r²SCAN, at the same k-point, on the structures that VASP relaxed: the perfect cell's and the defect's at charges of +2, +1, 0, −1 and −2. The elements' energies are our DFT code's too, as the chemical potentials are. The structures, the spins, the orbitals that decide which states count and the relaxation that follows a capture are VASP's. So are r²SCAN's own gap and band edges above, and the energy by which the perfect crystal traps a carrier, which therefore compares only roughly with the energies here.", "At a charge of +2, it has 3 O at 1.75 to 1.81 Å and 1 C at 1.85 Å, where Al had 3 O at 1.75 to 1.82 Å and 1 C at 1.94 Å. At a charge of +1, with one unpaired electron and 92% of the atoms' spin on one V, it has 3 O at 1.87 Å and 1 C at 1.89 Å, where Al had 3 O at 1.75 to 1.82 Å and 1 C at 1.94 Å. At a charge of 0, with two unpaired electrons and 96% of the atoms' spin on one V, it has 3 O at 1.93 Å and 1 C at 2.01 Å, where Al had 3 O at 1.75 to 1.82 Å and 1 C at 1.94 Å. At a charge of −1, with three unpaired electrons and 92% of the atoms' spin on one V, it has 3 O at 1.97 to 2.07 Å and 1 C at 2.00 Å, where Al had 3 O at 1.75 to 1.82 Å and 1 C at 1.94 Å, and lies 0.3 Å off the site.", "At a charge of 0 the defect can capture a hole from the valence-band top, which frees 2.60 eV. The atoms then move, by 1.0 amu^½ Å in mass-weighted distance, and give 0.85 eV to phonons, so the emission peaks at 1.75 eV. Of that relaxation, 0.30 eV is the correction for the cell's size, mostly for the ions' polarisation beyond it. The motion and its forces are only those within the cell. By the forces that set off that motion, the phonons' mean energy is 92 meV, and so the Huang–Rhys factor is 9.2. That makes the band 0.66 eV wide at half its height in the cold, and 0.68 eV at 300 K. The two states' parabolas cross 0.91 eV up, which is the classical barrier to capture without light. Any error in HSE06's gap passes into these energies. Stiff modes rule the phonons' mean energy, so the Huang–Rhys factor is a lower bound. This isn't the light of a transition within V's own d or f shells, which wasn't calculated. The hole is taken from its band's edge, though by this method it first traps itself in this crystal, by 0.84 eV, which would lower the zero-phonon line by as much. In our tests in GaN, this method's emission peaks were 0.15 to 0.9 eV too low.", "With the Fermi level at the valence-band top, the formation energy is 14.36 eV at a charge of −2. By these runs that charge is never stable, and in a larger cell the defect may not keep it.", "O₂ is taken as no richer than at 1000 K and 1 bar, and all else is at 0 K. With the Fermi level less than 0.28 eV above the valence-band top its energy is below zero, so it would form until it had pushed the Fermi level back.", "The level (0/−1) lies inside r²SCAN's own conduction band, and would leave the gap if it moved with that edge to HSE06's. The level (0/−1) lies so near the conduction-band bottom that the charge −1 may not be stable. By this method, the last hole at a charge of +2 is bound hardly more deeply, if at all, than one that traps itself in the perfect crystal, which gains 0.84 eV with its self-interaction avoided. So it may belong or pass to the host, and that charge may not be stable. Only the nearest neighbours are listed, so longer bonds may be left out. HSE06 often makes so wide a gap too narrow, by a few tenths of an eV or, in the widest, by over 2 eV, so levels may lie further from one edge or both than is given, and one just inside the true gap may be missed. The edges' error also passes into the formation energies of charged states, and of those with a shallow or localised carrier."]}, "run_times": {"this_property": ["Our DFT code, r²SCAN single point, 7 runs: from 20 s (72 atoms, 1 k-point) to 91 s (72 atoms, 1 k-point, spin-polarised, charged cell) on 4 vCPUs (Intel Xeon), summing to 7.3 min.", "Our DFT code, HSE06 single point with band energies (18 atoms, 32 k-points, bands at 2 k-points): 55 s on 16 vCPUs (Intel Xeon).", "Our DFT code, r²SCAN single point with band energies (18 atoms, 108 k-points, bands at 4 k-points): 9 s on 4 vCPUs (AMD EPYC).", "Our DFT code, r²SCAN DFPT Γ-point phonons, permittivity and Born charges with their ground state (18 atoms, 48 k-points, further k-points of its own for the field's response): 18 s on 16 vCPUs (AMD EPYC).", "pydefect, finite-size charge corrections, 27 runs: 2 to 4 s each on 4 vCPUs, summing to 75 s.", "Its runs, timed or not, include those on the perfect crystal, and any on an element, but not those behind its hull of competing phases."]}}